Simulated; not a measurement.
{"series": "H that leaves one passivated site, to end on a nearby anion (at H183, a dangling bond on Si, backed by three C) in a stack of nitrided SiO₂ on the polar faces of 4H-SiC, by the charge", "what_changes": "the charge", "about": "These values are gathered from the members' own records, and the series may have further members that aren't given here. A pair of members is compared in the methods that have both. The methods disagree on it if two put it in opposite orders, each by more than any stated margin, and it's otherwise too close to tell if one is within that margin. Signs are counted likewise. A percentage is null where the mean size is within the margin. Agreement between methods doesn't show that they're right.", "quantities": [{"quantity": "the reverse barrier, in eV", "methods_and_checks": ["Plane-wave PAW DFT, with waves that fade out about a cutoff of 510 eV and end at 561, the one k-point (¼, ¼, ¼) and 0.01 eV of Gaussian smearing. A learned potential proposed each route, and r²SCAN and HSE06 each relaxed its ends and its elastic band, unless a member's note says otherwise. The other hybrids are single points on HSE06's path, and the other functionals on r²SCAN's. Each member has its own lowest route, so the partner atoms can differ, as well as what the series changes. A route has a start and an end. Each is this route's own local minimum, with the reactants or the products side by side, and their lowest form can lie well under it. Against 10 measured activation energies of H₂'s reaction with dangling bonds and of the H's loss, with zero-point terms, HSE06 was 0.35 eV off on average (16% of their size). That missed our marks, but beat predicting no change between like cases. The others' mean misses were: HISS 0.36 eV (17%), r²SCAN 0.39 eV (18%). At the Si and Ge of a channel, its barriers counted from H₂ in the gas were on average 0.33 eV too low (21%), and its energies to free an H atom 0.48 eV too high (18%). Some of the measured barriers count from H₂ dissolved in the oxide, which could move that first error by 0.1 eV (6%) either way. Those are all in Si, SiGe, SiC or SiO₂, and no other material's, passivant's or step's energy was checked."], "members": [{"member": "no added charge", "note": "It breaks Si177–H284. It forms O232–H284.", "HSE06": 0.21, "HISS": 0.21, "r²SCAN": 0.2, "RPBE": 0.22}, {"member": "+1", "note": "It breaks Si177–H284. It forms N186–H284.", "HSE06": 0.97, "HISS": 1.17, "r²SCAN": 0.82}], "agreement": {"margin": 0.05, "all methods": {"on_each_member's_sign": {"agree": 2, "disagree": 0}, "on_each_pair's_order": {"agree": 1, "disagree": 0}}, "HISS against HSE06": {"on_each_member's_sign": {"agree": 2, "disagree": 0}, "on_each_pair's_order": {"agree": 1, "disagree": 0}, "mean_difference": 0.1, "mean_absolute_difference_as_percent_of_the_mean_size": 16.9, "mean_absolute_difference_in_changes_between_members_as_percent_of_their_mean_size": 26.3}, "r²SCAN against HSE06": {"on_each_member's_sign": {"agree": 2, "disagree": 0}, "on_each_pair's_order": {"agree": 1, "disagree": 0}, "mean_difference": -0.08, "mean_absolute_difference_as_percent_of_the_mean_size": 13.6, "mean_absolute_difference_in_changes_between_members_as_percent_of_their_mean_size": 18.4}}}, {"quantity": "the top's height over the separated reactants, with the site neutral, any molecule in the gas and any carrier at the band edge of 4H-SiC, in eV", "methods_and_checks": ["Plane-wave PAW DFT, with waves that fade out about a cutoff of 510 eV and end at 561, the one k-point (¼, ¼, ¼) and 0.01 eV of Gaussian smearing. A learned potential proposed each route, and r²SCAN and HSE06 each relaxed its ends and its elastic band, unless a member's note says otherwise. The other hybrids are single points on HSE06's path, and the other functionals on r²SCAN's. Each member has its own lowest route, so the partner atoms can differ, as well as what the series changes. A route has a start and an end. Each is this route's own local minimum, with the reactants or the products side by side, and their lowest form can lie well under it. Against 10 measured activation energies of H₂'s reaction with dangling bonds and of the H's loss, with zero-point terms, HSE06 was 0.35 eV off on average (16% of their size). That missed our marks, but beat predicting no change between like cases. The others' mean misses were: HISS 0.36 eV (17%), r²SCAN 0.39 eV (18%). At the Si and Ge of a channel, its barriers counted from H₂ in the gas were on average 0.33 eV too low (21%), and its energies to free an H atom 0.48 eV too high (18%). Some of the measured barriers count from H₂ dissolved in the oxide, which could move that first error by 0.1 eV (6%) either way. Those are all in Si, SiGe, SiC or SiO₂, and no other material's, passivant's or step's energy was checked."], "members": [{"member": "no added charge", "note": "It breaks Si177–H284. It forms O232–H284.", "HSE06": 3.7, "HISS": 3.93, "r²SCAN": 3.78, "RPBE": 3.58}, {"member": "+1", "note": "It breaks Si177–H284. It forms N186–H284.", "HSE06": 1.36, "HISS": 1.29, "r²SCAN": 1.65}], "agreement": {"margin": 0.05, "all methods": {"on_each_member's_sign": {"agree": 2, "disagree": 0}, "on_each_pair's_order": {"agree": 1, "disagree": 0}}, "HISS against HSE06": {"on_each_member's_sign": {"agree": 2, "disagree": 0}, "on_each_pair's_order": {"agree": 1, "disagree": 0}, "mean_difference": 0.08, "mean_absolute_difference_as_percent_of_the_mean_size": 5.9, "mean_absolute_difference_in_changes_between_members_as_percent_of_their_mean_size": 12.8}, "r²SCAN against HSE06": {"on_each_member's_sign": {"agree": 2, "disagree": 0}, "on_each_pair's_order": {"agree": 1, "disagree": 0}, "mean_difference": 0.185, "mean_absolute_difference_as_percent_of_the_mean_size": 7.3, "mean_absolute_difference_in_changes_between_members_as_percent_of_their_mean_size": 9.0}}}]}